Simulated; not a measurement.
{"formula": "SnGe2Se3", "space_group": "P3m1", "property": "effective masses", "method": {"name": "r²SCAN+rVV10 without spin–orbit coupling or phonons, as the bare bands' conductivity masses, averaged over each edge's carriers at 300 K", "program": "The DFT code and BoltzTraP2 26.3.1", "known_error": "In our tests against HSE06 with spin–orbit coupling, r²SCAN's mean masses were 8% off for the electrons of 12 semiconductors and 13% off for the holes of nine, which were mostly too light."}, "notes": ["A carrier's mass is the harmonic mean over directions.", "The distance to the next band is the least at one k-point, among the states within 0.1 eV of the edge.", "Spin–orbit coupling on its heavy atoms can change the masses markedly.", "Coordinates of k are in the reciprocal axes of the conventional cell."], "caution": "Some of these results are doubtful; see the notes after them.", "values": {"electron_mass_mₑ": 0.24, "electron_masses_by_direction_mₑ": {"in the ab plane": 0.27, "along c": 0.2}, "electron_density_of_states_mass_mₑ": 0.88, "effective_density_of_conduction_states_at_300_K_per_cm3": 2.1e+19, "conduction_bottom_at": "near k = (0.48, 0.03, 0.49)", "distance_to_the_next_conduction_band_eV": 0.78, "hole_mass_mₑ": 0.26, "hole_masses_by_direction_mₑ": {"in the ab plane": 0.23, "along c": 0.4}, "hole_density_of_states_mass_mₑ": 1.2, "effective_density_of_valence_states_at_300_K_per_cm3": 3.3e+19, "valence_top_at": "near k = (0, 0.09, 0.13)", "distance_to_the_next_valence_band_eV": 0.53}, "structure": {"cell": {"a": 4.005, "c": 10.487}, "sites": [["Sn", "1a", 0, 0, 0], ["Ge", "1b", "1/3", "2/3", 0.3425], ["Ge", "1c", "2/3", "1/3", 0.659], ["Se", "1a", 0, 0, 0.5326], ["Se", "1b", "1/3", "2/3", 0.8497], ["Se", "1c", "2/3", "1/3", 0.2155]], "relaxed_in": "r²SCAN+rVV10", "starting_structure": "a calculated one from the Open Quantum Materials Database"}, "ground_state": {"method": "r²SCAN+rVV10", "program": "dft", "energy_above_hull_meV_per_atom": 63, "magnetic_order": "none"}, "notes_on_the_results": {"notes": ["HSE06 puts the conduction bottom at L, so the electrons' masses may differ from these.", "HSE06 puts the valence top at L, so the holes' masses may differ from these.", "The remaining notes are on the crystal's structure and ground state.", "In r²SCAN+rVV10, a gap as narrow as this crystal's is often half the real one, or less."]}, "run_times": {"this_property": ["r²SCAN+rVV10 single point with band energies, 2 runs (6 atoms, 192 k-points): 10 s (bands at 2 k-points) and 14 s (bands at 50 k-points) on 4 vCPUs (AMD EPYC).", "r²SCAN+rVV10 single point with band energies, 5 runs (6 atoms, 192 k-points): from 9 s (bands at 180 k-points) to 16 s (bands at 320 k-points) on 16 vCPUs (AMD EPYC), summing to 64 s.", "BoltzTraP2, band interpolation and Boltzmann transport (6 atoms, 2 bands, 655 irreducible k-points): 44 s on 4 vCPUs (AMD EPYC).", "Together these used 22 vCPU-minutes."]}}